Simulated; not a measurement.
{"formula": "Ir2Ga", "space_group": "P2/m", "property": "Bader charges", "method": {"name": "r²SCAN, with Bader's analysis of the density", "program": "our DFT code", "known_error": "In our tests on over 100 crystals, our DFT code's and VASP's mean charges of an element differed by 0.01 e in the median, and by about 0.3 e at most, in perchlorates, where our DFT code's match a calculation with all the electrons."}, "notes": ["Sites are numbered by element in the order of the structure's list, and are given only where an element's atoms differ by 0.05 e or more.", "A Bader charge is not an oxidation state: in a salt it's usually smaller, and in an alloy it also counts how the atoms share the space.", "Our own script averages the atoms' charges, and gives any maximum of the density on a bond between two like atoms of a non-metal or metalloid to those atoms.", "Electrons between the atoms, as in an electride, count as an atom's unless the density has a maximum there.", "The values leave out spin–orbit coupling."], "values": {"mean_charges_e": {"Ir": -0.43, "Ga": 0.87}, "charges_of_unlike_sites_e": {"Ir1": -0.39, "Ir2": -0.19, "Ir3": -0.58}, "mean_basin_volumes_Å3": {"Ir": 16.2, "Ga": 9.8}}, "structure": {"cell": {"a": 4.626, "b": 2.804, "c": 6.572, "beta": 98.6}, "sites": [["Ir", "1a", 0, 0, 0], ["Ir", "1e", 0.5, 0.5, 0], ["Ir", "2m", 0.2669, 0, 0.6545], ["Ga", "2n", 0.2258, 0.5, 0.3223]], "relaxed_in": "r²SCAN", "starting_structure": "a calculated one from the Alexandria database"}, "ground_state": {"method": "r²SCAN", "program": "our DFT code", "energy_above_hull_meV_per_atom": 32, "magnetic_order": "none"}, "run_times": {"this_property": ["Our DFT code, r²SCAN single point with Bader charges (6 atoms, 1,056 k-points): 36 s on 4 vCPUs (AMD EPYC)."]}}